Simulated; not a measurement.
{"step": "SiH* → H* + Si*", "covered_by": "F*, 12 in the cell, or 10.7 a nm²", "face": "Mo(110)", "about": "Part of a network of reactions for the thermal atomic layer deposition of Mo on itself. The slab was cut from the crystal at rev-vdW-DF2's lattice (a = 3.149 Å), and is 6.7 Å thick, with its lowest 50% of atoms held. In rev-vdW-DF2's tests of this slab with Cl, CO and an adatom, a finer k-mesh than the energies' moved an energy of adsorption by up to 0.03 eV (1.5%), a wider cell (where the site was the same) by 0.02 eV (0.8%), and more held layers by 0.02 eV (0.9%), where the percentages are of those energies' mean size. ", "method": "Plane-wave PAW DFT in our DFT code. rev-vdW-DF2 made the structures and vibrations, from starts that learned potentials proposed, and r²SCAN+rVV10, optB88-vdW and RPBE are single points on those structures. optB88-vdW is close kin to rev-vdW-DF2, so their agreement shows little. RPBE has no dispersion, so it binds large fragments too weakly, to the slab and to each other. A star marks what is adsorbed. Energies are electronic, with no zero-point energy unless they say so. PET-MAD ran with D3 dispersion. The slab is Mo64, with its lowest 32 atoms held, in a cell of 1.12 nm² by 22.5 Å, with a dipole correction. Its k-mesh is 2×2 shifted for structures and 3×3 for energies, which are extrapolated from a Gaussian smearing of 0.2 eV. Each energy had a search for lower electronic states. rev-vdW-DF2's also tested for a magnet, and the other methods have spin only where it found one. In a bond or a structure the slab's atoms are marked (s) and the layer's (l), and z is from the slab's highest atom under the layer alone. Atoms count as bonded within 1.22 times the sum of their covalent radii plus 0.1 Å, and hollows of different stacking aren't told apart. Wavenumbers are with the slab held still, so by the reduced mass the stretch of a bond to one of its atoms is too low, by up to about half where that atom is much the lighter. The layer is held still too, so the stretch of a heavy atom's bond to one of its light atoms can be several times too low. The layer's copies are spectators, and whatever the equation names is added to them. Every structure has that same count, which stay whole on the slab but are arranged anew, and its energy is taken against the layer alone, as its own search arranged it, which needn't be the lowest way. What is added can squeeze the spectators into the rest of a small cell, which can cost more than on a wide face at this coverage. Only a metal atom that is added, bare or in a complex, may bond to spectators, and not if one of its ligands is their like. Any other bond to one counts as another species, and so as another step. Whether such a layer would form, or last at a process's temperature, isn't tested here. Each reactant and product is at its lowest found, in a cell of its own with the whole layer.", "the_layer_alone_in_rev-vdW-DF2": {"copies_by_their_bonds": {"F to 3 Mo": 8, "F to 2 Mo": 4}}, "search": "The learned potential PET-MAD began 18 scans and 40 guesses with the bonds half made, tried tops in 64 further arrangements of the spectators, and refined the lowest. DFT tried 3 of its lowest paths, and a lower one may exist. Moves between sites, of the spectators too, are taken to be faster than the step.", "known_errors": ["Against 15 barriers of small molecules on Ru, Rh, Ir and NiAl, derived from measurements (three are those of functionals that match molecular beams, one of them RPBE), the mean absolute error was 0.41 eV (46% of the mean size) in rev-vdW-DF2, 0.50 (55%) in r²SCAN+rVV10, 0.35 (39%) in optB88-vdW and 0.16 (18%) in RPBE. On average rev-vdW-DF2 put the 7 from the gas 0.56 eV (77%) too low, the 5 splittings on the surface 0.29 eV (31%) too low and the 3 recombinations 0.28 eV (22%) too high. In rev-vdW-DF2, 29 differences between them of over 0.2 eV (0.87 on average) were 58% off, and 86% had the right sign. So rev-vdW-DF2 missed our pass mark (0.2 eV and 25%, with differences under 50% off and 85% right in sign). RPBE met it. Trends between faces are barely tested. No measured case had a halogen, a precursor or a large ligand, or was on Mo or a silicide.", "That check is of clean faces. Among spectators only two values were checked, water's binding among O on Ru and CO's barrier to burning among O on Rh (with 0.44 of a layer, against the measured 0.5), and the mean absolute error was 0.18 eV (20% of the mean size) in rev-vdW-DF2, 0.33 (37%) in r²SCAN+rVV10, 0.18 (21%) in optB88-vdW and 0.27 (30%) in RPBE. These are too few for a pass.", "A lower arrangement may exist. A fragment that is no step's reactant has seldom had such a start.", "Of 161 random states and tops on covered faces, a search twice as long from another seed found one lower by over 0.1 eV for 29 (18%), by 1.12 eV at most, and only a higher one for 25. It found one for 1 of the 2 that had none.", "In 14 random cases with no spin in the narrower cells, VASP's r²SCAN+rVV10 gave the saddles' heights over their two ends within 0.008 eV of this program's on average (1.0% of their mean size), and 0.04 eV at worst."], "outcome": "The top is a saddle that was converged on DFT's forces, with a negative curvature along its mode. DFT relaxations from its two sides gave the structures before and after it. Those could stop at 0.05 eV/Å, so either may be a shelf and no true minimum. The saddle's mode hardly changes the reacting Si–H distance, so it's mainly another motion, such as a turn, a slide or an approach to the slab.", "top_above_the_reactants_eV": {"covered": {"rev-vdW-DF2": 0.26, "r²SCAN+rVV10": 0.29, "optB88-vdW": 0.3, "RPBE": 0.37, "range": "0.11 eV, 36% of their mean size (0.04 eV without RPBE)"}, "clean": {"rev-vdW-DF2": 0.33, "r²SCAN+rVV10": 0.41, "optB88-vdW": 0.35, "RPBE": 0.41}}, "top_above_the_products_eV": {"covered": {"rev-vdW-DF2": 0.43, "r²SCAN+rVV10": 0.42, "optB88-vdW": 0.42, "RPBE": 0.49, "range": "0.07 eV, 16% of their mean size (0.01 eV without RPBE)"}, "clean": {"rev-vdW-DF2": 0.7, "r²SCAN+rVV10": 0.79, "optB88-vdW": 0.69, "RPBE": 0.68}}, "reaction_energy_eV": {"covered": {"rev-vdW-DF2": -0.17, "r²SCAN+rVV10": -0.13, "optB88-vdW": -0.13, "RPBE": -0.12, "range": "0.05 eV, 36% of their mean size (0.04 eV without RPBE)", "signs": "agree"}, "clean": {"rev-vdW-DF2": -0.37, "r²SCAN+rVV10": -0.38, "optB88-vdW": -0.34, "RPBE": -0.27}}, "rise_of_the_top_from_the_clean_face_eV": {"rev-vdW-DF2": 0.28, "signs": "agree"}, "rates": {"about": "By transition-state theory, at kT/h over the highest in free energy of the top and the two sides, with no tunnelling, diffusion or count of equivalent paths. Where two fragments meet, a constant is per site, and is to be multiplied by both coverages. The adsorbate's atoms vibrate harmonically on a rigid slab, with imaginary modes and those under 50 cm⁻¹ raised to that, which understates the entropy of what is loosely bound. They leave out the layer's own vibrations and the entropy of its arrangements.", "°C": [200, 300, 400], "forward": {"rev-vdW-DF2_zero_point_change_to_the_top_eV": -0.06, "rev-vdW-DF2_prefactor_over_the_top_at_300_°C_per_s": "7.7e+12", "log10_rate_constant_per_s": {"rev-vdW-DF2": [10.7, 11.1, 11.4], "r²SCAN+rVV10": [10.4, 10.8, 11.2], "optB88-vdW": [10.3, 10.8, 11.1], "RPBE": [9.5, 10.2, 10.6], "range": [1.2, 0.9, 0.8], "range_without_RPBE": [0.4, 0.3, 0.3]}}, "backward": {"rev-vdW-DF2_zero_point_change_to_the_top_eV": -0.06, "rev-vdW-DF2_prefactor_over_the_top_at_300_°C_per_s": "1.3e+13", "log10_rate_constant_per_s": {"rev-vdW-DF2": [9.1, 9.9, 10.4], "r²SCAN+rVV10": [9.2, 9.9, 10.5], "optB88-vdW": [9.2, 9.9, 10.5], "RPBE": [8.5, 9.4, 10.0], "range": [0.7, 0.5, 0.5], "range_without_RPBE": [0.1, 0.0, 0.1]}}}, "in_rev-vdW-DF2": {"apart": {"SiH*": "Si to 4 Mo", "H*": "H to 3 Mo", "Si*": "Si to 4 Mo"}, "along_the_path": {"before": {"eV_against_the_top_on_the_structures_mesh": -0.05, "parting_Si1–H2_Å": 1.69, "bonded": "Si to 4 Mo; H to 1 Mo"}, "top": {"eV_against_the_top_on_the_structures_mesh": 0.0, "parting_Si1–H2_Å": 1.76, "bonded": "Si to 4 Mo; H to 1 Mo"}, "after": {"eV_against_the_top_on_the_structures_mesh": -0.13, "parting_Si1–H2_Å": 2.48, "bonded": "Si to 4 Mo; H to 3 Mo"}}, "at_the_top": {"bonds_to_the_slab_Å": {"Si1–Mo(s)": [2.48, 2.52, 2.8, 2.98], "H2–Mo(s)": [1.87]}, "own_bonds_Å": {"Si1–H2": 1.76}, "bader_charge_e": -0.32, "bader_charges_e": {"Si1": 0.13, "H2": -0.45}, "work_function_eV": {"the_layer_alone": 5.59, "with_it": 5.87}, "wavenumbers_cm-1": "182i 147 219 284 749 1393", "to_the_nearest_spectators_Å": ["H2–F(l) 2.75", "H2–F(l) 3.13", "Si1–F(l) 3.36"], "structure_Å": "Si1 0.00 0.00 1.78; H2 1.65 0.56 1.51; Mo(s) -0.82 -1.29 -0.18; Mo(s) -1.65 1.31 -0.06; Mo(s) 1.88 -1.38 -0.07; Mo(s) 1.08 1.23 -0.13; F(l) 4.36 0.09 1.54; F(l) 3.80 2.83 1.42; F(l) -1.54 2.96 1.39"}}, "run_times": ["a search for a fragment's layers with the learned potential PET-MAD (90 atoms): 5,253 s on 16 vCPUs (AMD EPYC).", "anneals by molecular dynamics, and relaxations with a learned potential, and not DFT (76 atoms): 202 s on one shared H100.", "relaxations with a learned potential, and not DFT (76 atoms): 2 s on one shared H100.", "rev-vdW-DF2 relaxation of a slab in our DFT code, 5 runs (76 atoms): 44 to 72 s each on 16 vCPUs (AMD EPYC).", "rev-vdW-DF2 single point on a slab in our DFT code, with a search for lower electronic states, 3 runs (76 to 78 atoms): 23 to 286 s each on 16 vCPUs (AMD EPYC).", "a search for a fragment's poses with the learned potential PET-MAD (66 atoms): 51 s on 16 vCPUs (AMD EPYC).", "a search for a step's saddles with the learned potential PET-MAD, 2 runs (66 to 78 atoms): 449 to 1,206 s each on 16 vCPUs (AMD EPYC, Intel Xeon).", "a search for a fragment's poses among spectators with the learned potential PET-MAD (78 atoms): 220 s on 16 vCPUs (AMD EPYC).", "rev-vdW-DF2 search for a saddle and its ends in our DFT code, with the learned potential PET-MAD choosing the steps (78 atoms): 1,117 s on 16 vCPUs (AMD EPYC).", "r²SCAN+rVV10 single point on a slab in our DFT code, with a search for lower electronic states, 2 runs (76 to 78 atoms): 183 to 286 s each on 16 vCPUs (Intel Xeon).", "optB88-vdW single point on a slab in our DFT code, with a search for lower electronic states, 2 runs (76 to 78 atoms): 45 to 75 s each on 16 vCPUs (AMD EPYC, Intel Xeon).", "RPBE single point on a slab in our DFT code, with a search for lower electronic states, 2 runs (76 to 78 atoms): 31 to 41 s each on 16 vCPUs (AMD EPYC).", "rev-vdW-DF2 force constants of an adsorbate by finite differences in our DFT code (78 atoms): 164 s on 16 vCPUs (AMD EPYC)."]}